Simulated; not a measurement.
{"material": "amorphous SiO₂/largely crystalline HfO₂ with an oxide layer of 50% Sr and 50% V", "family": "dipole layers between amorphous silica and largely crystalline hafnia", "design": {"dopant": "V", "codopant": "Sr", "share": 50}, "added_cations_1e14_per_cm2": {"Sr": 3.63, "V": 3.63}, "method": "Learned potentials made this structure. NEP89 quenched the two films, and PET-MAD relaxed them, and then, with every mass set to 25 u, melted the middle of the stack at 5000 K, held it at 3200 K for 4.5 ps, cooled it to 1400 K in 9 ps and then to 100 K, and relaxed it. r²SCAN at 500 eV (PAW, Γ point, dipole correction) then relaxed it for up to 12 steps, towards 0.12 eV/Å. Atoms tagged 0 stayed where the potentials put them, and those tagged 2 moved as one body. The undoped stacks' and crystalline oxides' values were calculated beforehand in the DFT code, with the same PAW files. A threshold shift is the vacuum step of a blank, which is the same stack with a layer of HfO₂, less this stack's.", "check_against_measurements": "This method missed its check: for six elements, differences between mean shifts were 0.32 V off, where 0.25 was allowed and predicting no change gives 0.44. That supports a large change's direction, and not its size. The other quantities are unchecked. Measured with Sr alone, in other stacks: the most negative of five caps of unknown dose (Kirsch et al., Applied Physics Letters, 2008), whose shifts were 0.25 to 0.6 V in size (Sivasubramani et al., VLSI Symposium 2007). No measured shift was compared for V.", "limits": "There is no silicon channel, gate metal or fixed charge, and the layer was put at the interface by hand. The potentials have no explicit long-range electrostatics. PET-MAD's energies favour large dipoles more than r²SCAN's do, so it probably exaggerates differences between layers. The slab's free faces can set its gap. The melt's height is fixed by an assumed volume for each oxide, which the added thickness mostly repeats.", "note": "This is one small glass. Its step scatters from glass to glass by 0.6 to 1.2 V, depending on the layer, so only the mean of many is a prediction. A state's shares are as the DFT code divides it among the atoms, and another division would give other shares.", "zero_of_the_shifts": "The blank only adds HfO₂ to HfO₂, which should shift nothing, yet its vacuum step lies 0.26 ± 0.05 V from that of the stack with no layer, for an unknown cause. So the zero of these shifts is unsure by about that much, and those from the blank were mostly more negative than the measured ones.", "threshold_shift_of_all_cells_V": {"mean": -0.648, "standard_error": 0.08, "cells": 126, "mean_from_the_stack_with_no_layer": -0.387}, "r2SCAN": {"vacuum_step_hafnia_less_silica_eV": -1.361, "slab_gap_eV": 1.914, "highest_filled_state_shares": {"Si": 0.05, "O": 0.93, "Hf": 0.0, "V": 0.0, "Sr": 0.02}, "lowest_empty_state_shares": {"Si": 0.0, "O": 0.25, "Hf": 0.02, "V": 0.72, "Sr": 0.0}, "threshold_shift_V": -0.66, "largest_force_left_eV_per_angstrom": 0.118, "dopants": {"Sr": {"effective_coordination_number": 4.7, "oxygen_bond_angstrom": 2.509, "share_of_its_oxygens_on_Si": 0.68, "share_of_its_oxygens_on_Hf": 0.26}, "V": {"effective_coordination_number": 4.04, "oxygen_bond_angstrom": 1.738, "share_of_its_oxygens_on_Si": 0.06, "share_of_its_oxygens_on_Hf": 0.69}}, "Si_O_Si_bridges": 43, "oxygens_on_one_Si": 10, "O_O_bonds": 0}, "structure_from_the_learned_potentials": {"cell_angstrom": [10.5, 10.5, 30.0], "elements": "Si O O Si O O Si O O O O O O O O O O O Si Si O Si O O O O Si Si O O Si O O Si Si O Si O Si Si O O O O Si Si O O O O O O O Si Si O O O Si Si Si O O Si O O O Si O O O Si O Hf Hf O Hf O O O Hf O O Hf O O O O O O Hf Hf Hf O O O O Hf O Hf Hf O O Hf Hf O O Hf O Hf Hf O Hf O Hf O Hf O O O O O Hf O O Hf O O O Hf O O O O O O O O O O O Hf O Hf O O O O O O O O O O V O O Sr Sr V Sr V O O Sr V", "tags": "1101100101110010011011110110010001000101000001111001001000110110100010101112221221122122211212112222111212211222211211112211221211212112212211121111111111111111111111", "positions_angstrom": [[4.069, 9.662, 11.69], [3.406, 6.805, 9.941], [6.627, 9.704, 5.639], [7.322, 2.636, 13.637], [7.289, 6.244, 12.479], [6.718, 4.893, 7.833], [4.509, 2.993, 8.546], [5.89, 2.912, 9.383], [7.6, 8.615, 7.931], [3.106, 2.587, 13.713], [5.085, 5.45, 11.427], [7.175, 9.82, 10.367], [5.556, 5.339, 5.496], [1.045, 4.351, 6.157], [4.155, 9.733, 10.07], [8.348, 3.036, 8.496], [1.243, 9.675, 5.77], [7.485, 4.795, 10.355], [0.738, 5.084, 12.195], [0.204, 8.68, 6.547], [2.928, 8.505, 11.99], [10.484, 0.754, 11.493], [3.571, 0.582, 12.2], [1.006, 7.616, 10.45], [4.457, 6.346, 7.616], [1.076, 1.002, 12.689], [2.436, 7.242, 11.11], [7.862, 9.688, 6.716], [9.864, 2.401, 6.46], [0.696, 4.569, 10.655], [4.021, 10.445, 8.656], [7.293, 3.114, 6.048], [2.915, 6.08, 5.523], [0.971, 3.068, 10.135], [3.371, 5.82, 8.678], [4.822, 3.277, 6.967], [7.117, 3.914, 9.077], [9.279, 0.019, 12.212], [1.555, 5.878, 6.412], [6.521, 5.949, 11.052], [3.652, 4.265, 9.096], [3.831, 10.454, 5.535], [1.917, 5.953, 7.994], [3.85, 1.557, 8.745], [6.113, 4.17, 6.494], [2.521, 1.783, 12.468], [6.67, 7.252, 10.071], [2.047, 6.13, 12.249], [5.408, 9.271, 12.444], [1.891, 1.73, 6.388], [5.171, 9.845, 7.674], [2.281, 2.562, 11.008], [8.015, 0.734, 7.205], [0.844, 2.901, 6.893], [8.519, 5.46, 13.122], [9.223, 9.119, 6.038], [2.683, 10.059, 7.82], [0.941, 3.118, 8.506], [0.114, 8.743, 9.709], [7.573, 8.492, 9.56], [2.395, 0.167, 6.334], [0.835, 4.09, 13.398], [8.449, 9.698, 16.156], [8.362, 2.306, 7.026], [0.569, 10.096, 10.479], [4.749, 7.971, 5.617], [0.517, 7.113, 6.155], [4.431, 6.442, 6.001], [9.129, 8.228, 10.064], [0.293, 8.938, 8.154], [10.256, 2.084, 10.619], [5.069, 9.499, 6.075], [7.977, 1.45, 17.511], [5.962, 2.019, 20.267], [7.265, 10.022, 12.342], [3.598, 9.212, 22.685], [4.716, 7.464, 22.973], [6.081, 0.461, 24.446], [10.307, 3.951, 20.817], [3.597, 5.718, 22.685], [4.714, 0.463, 22.971], [8.746, 5.89, 14.664], [1.086, 8.303, 18.352], [7.379, 9.206, 24.074], [3.598, 2.215, 22.683], [6.713, 6.857, 16.335], [8.849, 5.71, 22.685], [6.125, 2.207, 22.487], [8.523, 0.457, 24.496], [7.066, 7.822, 19.667], [8.804, 0.762, 19.289], [2.131, 9.211, 24.078], [1.233, 5.724, 20.418], [3.274, 3.965, 24.497], [9.871, 6.004, 12.345], [8.054, 5.545, 19.976], [8.523, 3.955, 24.495], [4.713, 3.966, 22.971], [8.528, 7.459, 24.502], [7.376, 2.206, 24.072], [5.586, 9.188, 20.242], [5.135, 4.027, 20.763], [10.2, 2.288, 18.731], [2.128, 2.213, 24.073], [6.178, 5.932, 20.421], [0.832, 3.964, 24.447], [8.85, 9.206, 22.684], [0.816, 9.313, 20.291], [7.813, 4.445, 17.375], [9.967, 7.458, 22.977], [9.963, 3.958, 22.972], [0.879, 9.202, 22.494], [7.378, 5.708, 24.074], [10.096, 0.606, 20.871], [9.004, 7.33, 19.204], [3.28, 7.466, 24.504], [1.245, 2.234, 20.131], [6.952, 0.165, 19.762], [2.36, 2.778, 18.45], [4.761, 0.457, 20.875], [6.127, 9.205, 22.49], [6.086, 7.459, 24.447], [3.734, 4.003, 19.078], [1.957, 0.367, 19.992], [6.082, 3.962, 24.445], [2.128, 5.714, 24.077], [6.087, 0.475, 15.745], [0.875, 2.207, 22.489], [10.174, 7.393, 20.85], [8.344, 7.76, 15.456], [6.126, 5.709, 22.489], [2.39, 3.999, 20.638], [0.876, 5.707, 22.491], [7.865, 2.607, 19.993], [6.006, 3.284, 14.219], [3.274, 0.465, 24.496], [8.848, 2.206, 22.681], [8.095, 8.651, 13.676], [0.837, 7.458, 24.452], [0.832, 0.463, 24.447], [5.104, 4.592, 16.208], [9.091, 4.002, 19.147], [4.895, 7.388, 20.929], [9.964, 0.458, 22.972], [4.184, 8.68, 18.768], [0.82, 5.702, 16.268], [8.38, 3.826, 13.124], [9.397, 7.325, 17.217], [9.476, 9.355, 19.183], [10.4, 5.624, 18.9], [6.99, 1.449, 12.608], [2.173, 7.673, 20.362], [5.076, 2.538, 18.597], [2.587, 7.514, 16.807], [2.83, 7.645, 18.545], [5.454, 5.49, 18.581], [8.308, 1.92, 14.82], [4.21, 4.758, 13.425], [10.072, 3.764, 15.306], [7.69, 0.708, 16.028], [10.476, 8.462, 12.841], [6.334, 5.325, 17.043], [0.143, 8.045, 15.188], [2.808, 5.863, 18.85], [4.461, 2.214, 15.818], [0.72, 7.284, 16.604]]}, "structure_after_r2SCAN": {"cell_angstrom": [10.5, 10.5, 30.0], "elements": "Si O O Si O O Si O O O O O O O O O O O Si Si O Si O O O O Si Si O O Si O O Si Si O Si O Si Si O O O O Si Si O O O O O O O Si Si O O O Si Si Si O O Si O O O Si O O O Si O Hf Hf O Hf O O O Hf O O Hf O O O O O O Hf Hf Hf O O O O Hf O Hf Hf O O Hf Hf O O Hf O Hf Hf O Hf O Hf O Hf O O O O O Hf O O Hf O O O Hf O O O O O O O O O O O Hf O Hf O O O O O O O O O O V O O Sr Sr V Sr V O O Sr V", "tags": "1101100101110010011011110110010001000101000001111001001000110110100010101112221221122122211212112222111212211222211211112211221211212112212211121111111111111111111111", "positions_angstrom": [[3.973, 9.706, 11.684], [3.326, 6.808, 9.947], [6.627, 9.704, 5.639], [7.158, 2.832, 13.597], [7.173, 6.385, 12.4], [6.718, 4.893, 7.833], [4.509, 2.993, 8.546], [5.888, 2.918, 9.388], [7.6, 8.615, 7.931], [2.996, 2.665, 13.677], [5.059, 5.418, 11.294], [7.066, 9.883, 10.31], [5.556, 5.339, 5.496], [1.045, 4.351, 6.157], [4.109, 9.729, 10.068], [8.348, 3.036, 8.496], [1.243, 9.675, 5.77], [7.492, 4.839, 10.329], [0.596, 5.153, 12.24], [0.204, 8.68, 6.547], [2.872, 8.514, 11.988], [10.386, 0.825, 11.46], [3.421, 0.622, 12.145], [0.922, 7.661, 10.47], [4.457, 6.346, 7.616], [0.959, 1.076, 12.669], [2.348, 7.264, 11.106], [7.862, 9.688, 6.716], [9.864, 2.401, 6.46], [0.538, 4.604, 10.705], [4.021, 10.445, 8.656], [7.293, 3.114, 6.048], [2.915, 6.08, 5.523], [0.877, 3.13, 10.13], [3.371, 5.82, 8.678], [4.822, 3.277, 6.967], [7.117, 3.914, 9.077], [9.151, 0.138, 12.168], [1.555, 5.878, 6.412], [6.479, 5.984, 10.967], [3.652, 4.265, 9.096], [3.831, 10.454, 5.535], [1.917, 5.953, 7.994], [3.85, 1.557, 8.745], [6.113, 4.17, 6.494], [2.412, 1.841, 12.449], [6.602, 7.289, 9.998], [1.947, 6.149, 12.24], [5.315, 9.392, 12.462], [1.891, 1.73, 6.388], [5.171, 9.845, 7.674], [2.184, 2.644, 11.006], [8.015, 0.734, 7.205], [0.844, 2.901, 6.893], [8.368, 5.635, 13.132], [9.223, 9.119, 6.038], [2.683, 10.059, 7.82], [0.941, 3.118, 8.506], [0.05, 8.787, 9.708], [7.51, 8.54, 9.549], [2.395, 0.167, 6.334], [0.663, 4.214, 13.492], [8.096, 9.967, 16.05], [8.362, 2.306, 7.026], [0.488, 10.146, 10.479], [4.749, 7.971, 5.617], [0.517, 7.113, 6.155], [4.431, 6.442, 6.001], [9.059, 8.312, 10.087], [0.293, 8.938, 8.154], [10.161, 2.139, 10.574], [5.069, 9.499, 6.075], [7.442, 1.758, 17.426], [5.282, 2.656, 20.296], [7.13, 10.226, 12.26], [2.907, 9.862, 22.706], [4.024, 8.114, 22.995], [5.389, 1.111, 24.468], [9.622, 4.58, 20.861], [2.905, 6.368, 22.707], [4.022, 1.113, 22.993], [8.47, 6.112, 14.676], [0.466, 8.918, 18.402], [6.688, 9.856, 24.096], [2.907, 2.865, 22.705], [6.23, 7.258, 16.208], [8.157, 6.36, 22.707], [5.433, 2.857, 22.509], [7.832, 1.107, 24.518], [6.382, 8.451, 19.654], [8.122, 1.393, 19.307], [1.439, 9.861, 24.1], [0.59, 6.348, 20.479], [2.583, 4.615, 24.519], [9.768, 6.132, 12.403], [7.371, 6.185, 19.984], [7.832, 4.605, 24.517], [4.022, 4.616, 22.993], [7.837, 8.109, 24.524], [6.684, 2.856, 24.094], [4.928, 9.835, 20.278], [4.446, 4.668, 20.768], [9.51, 2.925, 18.746], [1.436, 2.863, 24.095], [5.483, 6.565, 20.393], [0.14, 4.613, 24.469], [8.158, 9.856, 22.706], [0.131, 9.95, 20.317], [7.197, 4.939, 17.419], [9.276, 8.108, 22.998], [9.272, 4.608, 22.994], [0.187, 9.852, 22.516], [6.687, 6.358, 24.096], [9.415, 1.244, 20.893], [8.336, 7.969, 19.218], [2.588, 8.115, 24.526], [0.544, 2.854, 20.176], [6.272, 0.814, 19.792], [1.63, 3.413, 18.491], [4.085, 1.098, 20.903], [5.435, 9.855, 22.512], [5.395, 8.109, 24.469], [3.033, 4.601, 19.1], [1.276, 1.0, 20.031], [5.39, 4.612, 24.467], [1.436, 6.364, 24.099], [5.766, 0.716, 15.52], [0.183, 2.857, 22.511], [9.483, 8.041, 20.873], [7.963, 8.004, 15.375], [5.434, 6.358, 22.511], [1.714, 4.589, 20.693], [0.185, 6.357, 22.513], [7.176, 3.236, 19.956], [5.864, 3.488, 14.23], [2.582, 1.114, 24.518], [8.156, 2.856, 22.703], [7.891, 8.834, 13.579], [0.145, 8.108, 24.474], [0.141, 1.113, 24.469], [4.639, 5.0, 16.061], [8.443, 4.643, 19.182], [4.228, 8.025, 20.942], [9.272, 1.107, 22.994], [3.512, 9.39, 18.806], [0.331, 6.054, 16.472], [8.238, 4.01, 13.125], [8.832, 7.762, 17.254], [8.806, 9.978, 19.187], [9.785, 6.252, 18.971], [6.85, 1.666, 12.535], [1.514, 8.322, 20.445], [4.393, 3.134, 18.614], [2.005, 8.019, 16.937], [2.2, 8.292, 18.669], [4.825, 6.057, 18.506], [8.12, 2.114, 14.789], [4.089, 4.847, 13.287], [9.851, 3.99, 15.423], [7.339, 0.955, 15.935], [10.32, 8.592, 12.866], [5.752, 5.798, 16.998], [-0.278, 8.299, 15.239], [2.202, 6.497, 19.004], [4.244, 2.524, 15.849], [0.184, 7.651, 16.744]]}, "run_times": ["melt and quench of 2 cells with the learned potential PET-MAD, 64 runs (166 atoms): 2,007 to 5,670 s each on 4 vCPUs (AMD EPYC, Intel Xeon).", "r²SCAN relaxation, 128 runs (166 atoms): 115 to 1,144 s each on 16 vCPUs (AMD EPYC, Intel Xeon).", "HSE06 single point, 4 runs (166 atoms): 723 to 1,045 s each on 16 vCPUs (AMD EPYC, Intel Xeon)."]}